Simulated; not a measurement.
{"formula": "Nb2Ru2BiAs", "space_group": "Pm", "property": "Mössbauer parameters", "of": {"nucleus": "99Ru"}, "method": {"name": "r²SCAN", "program": "dft", "known_error": "In our tests its isomer shifts missed 11 measured ones by 0.06 mm/s on average, of a range of 1.9."}, "notes": ["The parameters are for atoms at rest. Velocities are for the γ ray of 89.4 keV. The coupling is eQVzz, for the excited level's tabulated quadrupole moment Q of +231 mb (Stone, IAEA, INDC(NDS)-0833, 2021). A site's number counts its element's sites in the structure's order.", "The isomer shift is against Ru metal, from the density at the nucleus by a straight line that is fitted to the measured shifts of 11 sites. Four of those are complex ions, which we calculated in salts of our own choice. We haven't compared this nucleus's calculated couplings with measured ones.", "Spin–orbit coupling is left out, which can move the gradients at and beside Bi. In our tests it moved some heavy elements' by next to nothing, and Bi's in Bi₂Se₃ by over half.", "The remaining notes are on the crystal's structure and ground state.", "Without spin–orbit coupling, the gap in r²SCAN of a compound of Pb, Bi or Po can be far wider than the real one, as it is in PbTe and Bi₂Te₃."], "structure": {"cell": {"a": 10.576, "b": 4.304, "c": 10.638, "beta": 109.54}, "sites": [["Nb", "1a", 0, 0, 0], ["Nb", "1a", 0.2404, 0, 0.755], ["Nb", "1a", 0.4903, 0, 0.5096], ["Nb", "1a", 0.746, 0, 0.272], ["Nb", "1b", 0.1191, 0.5, 0.3973], ["Nb", "1b", 0.3709, 0.5, 0.1343], ["Nb", "1b", 0.6132, 0.5, 0.8781], ["Nb", "1b", 0.8738, 0.5, 0.6327], ["Ru", "1a", 0.0009, 0, 0.7549], ["Ru", "1a", 0.2383, 0, 0.5161], ["Ru", "1a", 0.5039, 0, 0.27], ["Ru", "1a", 0.7433, 0, 0.0068], ["Ru", "1b", 0.1234, 0.5, 0.1198], ["Ru", "1b", 0.3607, 0.5, 0.8745], ["Ru", "1b", 0.6069, 0.5, 0.6248], ["Ru", "1b", 0.8719, 0.5, 0.3981], ["Bi", "1a", 0.2427, 0, 0.262], ["Bi", "1a", 0.4932, 0, 0.011], ["Bi", "1a", 0.7442, 0, 0.7555], ["Bi", "1b", 0.8733, 0.5, 0.1388], ["As", "1a", 0.9934, 0, 0.5112], ["As", "1b", 0.12, 0.5, 0.8785], ["As", "1b", 0.3662, 0.5, 0.6339], ["As", "1b", 0.6188, 0.5, 0.3882]], "relaxed_in": "r²SCAN", "starting_structure": "a calculated one from the Open Quantum Materials Database"}, "values": {"sites": {"Ru1": {"isomer_shift_mm_per_s": -0.24, "quadrupole_coupling_mm_per_s": 0.12, "Vzz_1e21_V_per_m2": 1.54, "asymmetry": 0.59, "Vzz_axis": "along its bonds to Bi and Nb"}, "Ru2": {"isomer_shift_mm_per_s": -0.23, "quadrupole_coupling_mm_per_s": -0.11, "Vzz_1e21_V_per_m2": -1.48, "asymmetry": 0.61, "Vzz_axis": "at 88° to its shortest bond (to Nb)"}, "Ru3": {"isomer_shift_mm_per_s": -0.24, "quadrupole_coupling_mm_per_s": -0.19, "Vzz_1e21_V_per_m2": -2.5, "asymmetry": 0.64, "Vzz_axis": "along b"}, "Ru4": {"isomer_shift_mm_per_s": -0.29, "quadrupole_coupling_mm_per_s": 0.11, "Vzz_1e21_V_per_m2": 1.42, "asymmetry": 0.23, "Vzz_axis": "along its bonds to Bi and Nb"}, "Ru5": {"isomer_shift_mm_per_s": -0.25, "quadrupole_coupling_mm_per_s": 0.03, "Vzz_1e21_V_per_m2": 0.36, "asymmetry": 0.29, "Vzz_axis": "towards a neighbouring Bi"}, "Ru6": {"isomer_shift_mm_per_s": -0.26, "quadrupole_coupling_mm_per_s": -0.18, "Vzz_1e21_V_per_m2": -2.32, "asymmetry": 0.77, "Vzz_axis": "along its bonds to As and Nb"}, "Ru7": {"isomer_shift_mm_per_s": -0.26, "quadrupole_coupling_mm_per_s": -0.17, "Vzz_1e21_V_per_m2": -2.25, "asymmetry": 0.67, "Vzz_axis": "along c (along its bonds to As and Nb)"}, "Ru8": {"isomer_shift_mm_per_s": -0.22, "quadrupole_coupling_mm_per_s": 0.15, "Vzz_1e21_V_per_m2": 1.99, "asymmetry": 0.6, "Vzz_axis": "at 15° to its shortest bond (to Nb)"}}, "mean_isomer_shift_mm_per_s": -0.25}, "ground_state": {"method": "r²SCAN", "program": "dft", "energy_above_hull_meV_per_atom": 60, "magnetic_order": "none"}, "notes_on_the_results": {"notes": ["By Löwdin's projections, Ru3's d orbitals hold 7.50 electrons, and dxy + dx²−y² − (dxz + dyz)/2 − dz² is −0.01, with z along the axis of Vzz; Ru6's d orbitals hold 7.52 electrons, and dxy + dx²−y² − (dxz + dyz)/2 − dz² is +0.01, with z along the axis of Vzz; Ru7's d orbitals hold 7.51 electrons, and dxy + dx²−y² − (dxz + dyz)/2 − dz² is 0.00, with z along the axis of Vzz. These counts move charge from anions to cations, so they compare only between sites with like neighbours, and to about 0.03 electron. A positive imbalance makes Vzz more positive, but uneven p orbitals, which aren't counted, often outweigh it."]}, "run_times": {"this_property": ["r²SCAN single point with electric field gradients (24 atoms, 84 k-points): 50 s on 16 vCPUs (Intel Xeon).", "r²SCAN single point (24 atoms, 84 k-points): 62 s on 16 vCPUs (Intel Xeon).", "Together these used 30 vCPU-minutes."]}}